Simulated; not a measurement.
{"material": "amorphous C₆₁B₁₉H₁₂N₈ at 2.647 g/cm³", "nominal_atomic_percent": {"B": 19.0, "C": 61.0, "H": 12.0, "N": 8.0}, "how_its_cells_were_made": "Learned potentials (NEPs) cooled 6 melts of about 109 atoms (starting temperature 4000 K) at 8.8 to 140 K/ps, at the stated density. Of several coolings of each, the amorphous one of lowest energy was annealed by the learned potential PET-MAD. The amorphous ones were 5 from NEP89. VASP, in r²SCAN+rVV10 without spin, then relaxed each glass's atoms at 0 K. Springs hindered gas molecules from forming while it was hot. The density is an input. So fast a quench leaves far more dangling bonds than a real film has, and the composition may really crystallise or unmix.", "remarks": ["Some of these results are doubtful; see the notes after them."], "cell": "Number 3 of 5. One cell's values scatter about the glass's.", "atoms_in_the_cell": {"B": 21, "C": 66, "H": 13, "N": 8}, "structure": {"method": "A learned potential's quench, last relaxed in r²SCAN+rVV10 by our DFT code.", "cubic_cell_side_angstrom": 8.955, "positions_angstrom": {"B": [[3.11, 4.81, 3.95], [8.9, 2.56, 3.58], [6.14, 7.59, 5.08], [0.73, 2.08, 6.53], [6.46, 7.78, 1.92], [1.77, 6.46, 8.5], [3.84, 0.48, 5.49], [1.6, 1.15, 2.36], [7.8, 2.77, 7.67], [7.92, 1.37, 1.77], [0.28, 7.06, 7.32], [8.6, 4.17, 6.43], [7.17, 2.54, 5.21], [8.33, 0.05, 7.43], [5.93, 2.27, 0.42], [4.46, 2.18, 3.19], [6.57, 3.05, 2.78], [3.45, 5.52, 0.64], [6.05, 1.21, 7.01], [5.6, 4.88, 4.11], [1.84, 6.88, 3.9]], "C": [[2.84, 6.02, 3.08], [5.95, 5.06, 6.66], [6.62, 8.81, 4.18], [3.78, 2.84, 7.02], [1.26, 8.89, 5.96], [5.78, 2.1, 5.72], [5.53, 6.47, 7.3], [0.78, 4.49, 5.18], [4.57, 6.2, 1.49], [2.77, 4.91, 6.74], [1.7, 2.77, 0.33], [1.81, 5.33, 5.78], [3.95, 0.48, 7.13], [3.02, 2.51, 1.08], [1.4, 3.01, 7.78], [0.08, 4.48, 0.23], [0.98, 3.86, 1.02], [0.07, 5.09, 2.86], [6.09, 6.55, 8.66], [3.12, 5.86, 7.96], [5.66, 8.63, 3.0], [3.97, 1.66, 7.81], [7.61, 8.89, 1.22], [4.71, 3.06, 5.9], [1.26, 3.18, 4.39], [2.29, 5.63, 1.74], [5.05, 4.5, 5.55], [0.06, 3.8, 7.93], [6.56, 6.14, 4.07], [2.67, 3.56, 7.17], [7.46, 5.25, 6.23], [4.6, 0.62, 1.05], [4.2, 1.88, 0.34], [4.97, 0.83, 2.37], [1.29, 4.45, 2.28], [2.19, 3.65, 3.26], [7.79, 6.44, 7.14], [3.64, 6.81, 5.72], [1.62, 6.75, 1.03], [5.04, 4.69, 1.56], [1.05, 7.97, 3.19], [1.56, 2.06, 5.21], [7.66, 5.62, 4.82], [4.61, 8.35, 0.26], [4.58, 7.73, 3.52], [2.07, 6.74, 5.44], [8.11, 5.46, 0.66], [6.86, 8.83, 7.11], [2.06, 0.71, 4.96], [0.86, 7.7, 1.7], [4.06, 6.89, 7.24], [5.27, 3.93, 2.89], [7.19, 6.65, 2.75], [4.07, 6.75, 2.77], [8.02, 5.63, 2.06], [8.82, 8.23, 0.87], [7.37, 6.11, 8.59], [5.44, 7.22, 0.82], [3.74, 5.25, 5.43], [8.89, 5.28, 4.26], [1.24, 7.58, 6.25], [4.09, 8.24, 7.93], [2.06, 0.21, 3.5], [4.4, 7.9, 4.97], [3.02, 2.6, 2.5], [6.61, 7.43, 6.69]], "H": [[7.98, 7.24, 3.19], [1.88, 0.6, 1.33], [7.06, 0.08, 0.27], [0.77, 5.98, 7.92], [4.22, 4.13, 0.99], [1.14, 8.6, 8.4], [5.92, 4.37, 7.5], [1.1, 1.87, 0.5], [0.14, 8.28, 3.69], [6.44, 0.75, 4.71], [3.04, 8.83, 3.21], [5.88, 4.57, 0.87], [7.65, 8.87, 3.86]], "N": [[0.21, 1.73, 2.48], [8.19, 2.68, 6.25], [7.51, 2.85, 3.89], [0.18, 8.23, 8.44], [6.88, 2.4, 1.55], [4.56, 1.86, 4.84], [0.4, 0.7, 6.65], [6.57, 2.18, 8.09]]}}, "density": {"method": "It's an input.", "g_per_cm3": 2.65}, "pressure": {"method": "The static pressure at that density, in r²SCAN+rVV10 by our DFT code.", "known_error": "It was within 1.5 GPa of VASP's in 19 films. It depends on the quench, and isn't a prediction of a deposited film's stress.", "gpa": 8.2}, "thermal_conductivity": {"method": "Calculated by the harmonic theory of Allen and Feldman, in r²SCAN+rVV10 without spin, by our plane-wave PAW DFT code. That relaxed the cell's atoms again at its volume, to 0.003 eV/Å, and found its force constants by perturbation theory, at 500 eV and the k-point (¼, ¼, ¼). They were interpolated to 4×4×4 wavevectors. The long-ranged forces of the Born charges are left out in this cell, where the filled and empty levels at that k-point, which may be a defect's, lie within 0.5 eV, and the levels there are smeared by 0.05 eV. A mode's diffusivity sums its couplings to the others by the heat flux, and we gave that sum's delta function a Gaussian's standard deviation of 2.6 meV, which is four spacings of the lower half of the modes. The modes have Bose–Einstein statistics, and the structure is frozen at every temperature. Anharmonicity, the long free paths of sound waves, any electrons' heat and a film's interfaces are left out.", "known_error": "It failed its check, and can read far too low. For 17 films of silicon nitride, silicon and carbon at room temperature, it gave a median 0.7 of the measured value, and 0.4 to 1.0 for eight in ten. It told them apart no better than one constant does. Hydrogenated silicon came out at a third of the measured value, and a bulk diamond-like carbon at under a tenth. Three carbon films read 0.8 to 1.5 at room temperature, and 0.4 to 0.9 at 100 K.", "cautions": ["Some of these results are doubtful; see the notes after them."], "at_300_k_w_per_m_k": 1.79, "along_x_y_and_z_at_300_k_w_per_m_k": [1.56, 1.58, 2.24], "by_temperature_w_per_m_k": {"100 K": 0.427, "150 K": 0.802, "200 K": 1.18, "250 K": 1.51, "300 K": 1.79, "400 K": 2.21, "500 K": 2.48, "600 K": 2.66}, "notes_on_the_results": {"cautions": ["In this cell, halving or doubling the Gaussian changes the value at 100 K by 29%."]}}, "notes_on_the_results": {"remarks": ["1 of the 6 melts ended with crystallites or stacked layers, and is left out."]}, "run_times": ["r²SCAN+rVV10 relaxation, perturbation theory and Allen–Feldman sums in our DFT code (108 atoms): 377 s on 16 vCPUs (AMD EPYC)."]}